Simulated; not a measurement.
{"formula": "ZnS", "space_group": "P6_3mc", "property": "point defect", "of": {"defect": "S on Zn's site", "site": ["Zn", "2a", 0, 0, 0]}, "method": {"name": "HSE06 supercell at one k-point, with the atoms relaxed from where r²SCAN left them after a search in PBEsol, and corrected for its size, with r²SCAN's changes of energy in a larger supercell of 192 atoms", "program": "VASP 6.6.1, with our DFT code for the band gap and the permittivities, and pydefect 0.10.1 for the correction", "known_error": "This sort of defect wasn't checked systematically, but donors' levels deeper than 0.1 eV were 0.3 eV from measured ones on average, and anion vacancies' 0.5 eV; those tests had no larger supercell and no relaxation in the hybrid."}, "notes": ["Only the nearest neighbours are listed, so longer bonds may be left out. An element's sites are numbered in the order in which the structure lists them.", "The remaining notes are on the crystal's structure and ground state.", "The gap in r²SCAN is typically 20 to 30% too narrow, by our tests."], "caution": "Some of these results are doubtful; see the notes after them.", "values": {"host_band_gap_eV": 3.39, "stable_charges": [2, 1, 0, -1, -2], "transition_levels": [{"charges": "+2/+1", "above_valence_band_eV": 0.42, "below_conduction_band_eV": 2.97}, {"charges": "+1/0", "above_valence_band_eV": 0.56, "below_conduction_band_eV": 2.83}, {"charges": "0/-1", "above_valence_band_eV": 2.03, "below_conduction_band_eV": 1.36}, {"charges": "-1/-2", "above_valence_band_eV": 2.17, "below_conduction_band_eV": 1.23}], "capture_of_a_carrier": {"charge_before": -1, "captures": "hole", "zero_phonon_line_eV": 2.03, "relaxation_energy_eV": 1.12, "mean_phonon_energy_meV": 24, "huang_rhys_factor": 47.4, "classical_barrier_to_nonradiative_capture_eV": 0.19, "emission_peak_if_radiative_eV": 0.92, "emission_width_at_300_K_eV": 0.58}}, "structure": {"cell": {"a": 3.81, "c": 18.689}, "sites": [["Zn", "2a", 0, 0, 0], ["Zn", "2b", "1/3", "2/3", 0.1668], ["Zn", "2b", "1/3", "2/3", 0.8332], ["S", "2a", 0, 0, 0.1251], ["S", "2b", "1/3", "2/3", 0.2916], ["S", "2b", "1/3", "2/3", 0.9581]], "relaxed_in": "r²SCAN", "starting_structure": "a calculated one from the Materials Project"}, "ground_state": {"method": "r²SCAN", "program": "our DFT code", "energy_above_hull_meV_per_atom": 0, "magnetic_order": "none"}, "notes_on_the_results": {"notes": ["Charges from +4 to −2 were calculated, in a supercell of 84 atoms whose images lie 10.1 Å apart. There, at one mean-value k-point, away from Γ, VASP relaxed 95 defect structures with PBEsol, and then, with r²SCAN, the best at each charge that the defect held. A relaxation stops, often at its first step in the second functional, once it is predicted to gain under 4 meV more in the first or 8 meV in the second, and that gain is counted. One that runs out of steps may have up to 50 meV left. The size correction (after Kumagai and Oba) uses a static permittivity of 8.4 to 8.6 by axis. Each of three sites of Zn had its own search through the charges. The numbers here are for the site Zn1, on which the defect costs least in r²SCAN, to within 0.05 eV, at a charge of 0.", "VASP then relaxed the perfect cell and five of the defect's structures in HSE06, on the same lattice. The perfect cell's atoms moved by up to 0.01 Å, which gained 0.00 eV, and the defect's structures were given the same moves beforehand. The valence-band top is the perfect cell's highest level, moved by r²SCAN's step from its k-point to the true top, and the gap of 3.4 eV is HSE06's by our DFT code.", "With r²SCAN, VASP also relaxed the states that are stable or nearly so in a larger supercell, of 192 atoms whose images lie 15.2 Å apart, and corrected them likewise. That changed their energies by −0.04 eV at +2, −0.02 eV at +1, −0.04 eV at 0, −0.07 eV at −1 and +0.01 eV at −2. HSE06 wasn't run in that cell, and its energies at those charges are given the same changes.", "As the Fermi level rises through the gap, the defect's charge goes from +2 to +1, then 0, then −1, then −2. (+2/+1) lies 0.42 eV above the valence-band top and 2.97 eV below the conduction-band bottom. (+1/0) lies 0.56 eV above the valence-band top and 2.83 eV below the conduction-band bottom. (0/−1) lies 2.03 eV above the valence-band top and 1.36 eV below the conduction-band bottom. (−1/−2) lies 2.17 eV above the valence-band top and 1.23 eV below the conduction-band bottom.", "Counting from the valence-band top, the study from r²SCAN's energies, in the same gap, has (+2/+1) at 0.25 eV; (+1/0) at 0.67 eV; (0/−1) at 1.96 eV; (−1/−2) at 2.16 eV.", "At a charge of +2, it has 3 S at 2.08 to 2.13 Å, where Zn had 4 S at 2.33 Å (of which 1 S is now 2.88 Å away). At a charge of +1, with one unpaired electron and 69% of the atoms' spin on two S, it has 3 S at 2.22 to 2.33 Å, where Zn had 4 S at 2.33 Å (of which 1 S is now 2.88 Å away), and lies 0.5 Å off the site. At a charge of 0, it has 3 S at 2.25 to 2.33 Å, where Zn had 4 S at 2.33 Å (of which 1 S is now 3.18 Å away), and lies 0.8 Å off the site. At a charge of −1, with one unpaired electron and 59% of the atoms' spin on one S, it has 2 S at 2.13 to 2.47 Å, where Zn had 4 S at 2.33 Å (of which 2 S are now 2.84 to 3.21 Å away), and lies 1.1 Å off the site. At a charge of −2, it has 1 S at 2.08 Å and 1 Zn at 2.27 Å, where Zn had 4 S at 2.33 Å (of which 3 S are now 2.70 to 3.30 Å away), and lies 1.5 Å off the site, and one S atom has moved 0.8 Å away from the defect's site.", "The defect's own relaxation in HSE06 gained 0.25 eV at +2, 0.03 eV at +1, 0.03 eV at 0, 0.05 eV at −1 and 0.03 eV at −2.", "At a charge of −1 the defect can capture a hole from the valence-band top, which frees 2.03 eV. The atoms then move, by 5.4 amu^½ Å in mass-weighted distance, and give 1.12 eV to phonons, so the emission peaks at 0.92 eV. Of that relaxation, 0.08 eV is the correction for the cell's size, mostly for the ions' polarisation beyond it. The motion and its forces are only those within the cell. By the forces that set off that motion, the phonons' mean energy is 24 meV, and so the Huang–Rhys factor is 47. That makes the band 0.38 eV wide at half its height in the cold, and 0.58 eV at 300 K. The two states' parabolas cross 0.19 eV up, which is the classical barrier to capture without light. Any error in HSE06's gap passes into these energies. Stiff modes rule the phonons' mean energy, so the Huang–Rhys factor is a lower bound. In our one test, HSE06 put the emission of C in GaN 0.6 eV too low.", "The levels on the other sites are only for information, and are from r²SCAN's energies in the first supercell, counted from HSE06's valence-band top. On Zn3 it costs 0.07 eV more in mid-gap, and has (+2/+1) at 0.24 eV; (+1/0) at 0.81 eV; (0/−1) at 1.92 eV; (−1/−2) at 2.20 eV. On Zn2 it costs 0.05 eV more in mid-gap, and has (+2/+1) at 0.15 eV; (+1/0) at 0.83 eV; (0/−1) at 1.95 eV; (−1/−2) at 2.17 eV.", "The charges +1 and −1 are stable by 0.07 eV at most, which is within this method's error, so they may not all be stable. HSE06 often makes so wide a gap too narrow, by a few tenths of an eV or, in the widest, by over 2 eV, so levels may lie further from one edge or both than is given, and one just inside the true gap may be missed.", "Another form of this crystal is 1 meV per atom lower, so this one may be unstable to a distortion that this supercell can't hold."]}, "run_times": {"this_property": ["Our DFT code, r²SCAN single point (12 atoms, 72 k-points): 22 s on 4 vCPUs (Intel Xeon).", "Our DFT code, HSE06 single point (12 atoms, 72 k-points): 31 s on 16 vCPUs (AMD EPYC).", "Our DFT code, r²SCAN single point with band energies (12 atoms, 128 k-points, bands at 4 k-points): 31 s on 4 vCPUs (Intel Xeon).", "Our DFT code, r²SCAN DFPT Γ-point phonons, permittivity and Born charges with their ground state (12 atoms, 98 k-points, further k-points of its own for the field's response): 44 s on 16 vCPUs (AMD EPYC).", "pydefect, finite-size charge corrections, 94 runs: 2 to 4 s each on 4 vCPUs, summing to 4.0 min.", "Its runs, timed or not, include those on the perfect crystal, and the semilocal search for the defect's structures."]}}